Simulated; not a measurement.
{"formula": "Sr2CoMoO6", "space_group": "P-1", "property": "vacancy", "of": {"defect": "Co vacancy", "charge": 0}, "method": {"name": "r²SCAN+U (U = 2.3 eV on Co and 2.7 eV on Mo) supercell, relaxed in a fixed cell", "program": "dft", "known_error": ""}, "notes": ["Only the neutral defect was calculated, though in a crystal with a gap a charged one may cost less.", "The remaining notes are on the crystal's structure and ground state.", "In our tests on oxides, the gap in r²SCAN with a U missed measured ones by 0.5 eV on average, and was about as often too wide as too narrow.", "r²SCAN+U can choose the wrong magnetic order, or give one to a crystal that really has none.", "With a U, an order of the d orbitals can distort a crystal far more than it really does."], "caution": "Some of these results are doubtful; see the notes after them.", "structure": {"cell": {"a": 5.573, "b": 5.582, "c": 5.591, "alpha": 119.51, "beta": 119.88, "gamma": 90.26}, "sites": [["Sr", "2i", 0.2522, 0.747, 0.4996], ["Co", "1a", 0, 0, 0], ["Mo", "1e", 0.5, 0.5, 0], ["O", "2i", 0.2219, 0.7017, 0.9925], ["O", "2i", 0.2752, 0.2067, 0.9616], ["O", "2i", 0.2832, 0.2809, 0.5206]], "relaxed_in": "r²SCAN+U (U = 2.3 eV on Co and 2.7 eV on Mo)", "starting_structure": "a calculated one from the Materials Project"}, "values": {"formation_energy_with_its_atom_put_in_its_element_eV": null, "element_as": null, "change_of_net_moment_muB": null}, "ground_state": {"method": "r²SCAN+U", "program": "dft", "energy_above_hull_meV_per_atom": 0, "magnetic_order": "antiferromagnetic"}, "notes_on_the_results": {"notes": ["Those differ slightly, which adds to the error of any difference between the runs, and can by itself fail a check.", "Its energy isn't settled. It changes how the orbitals are filled over 5.6 Å away, so the supercell has left the crystal's state. In a supercell of 80 atoms that repeats every 11.1 Å, the calculation gave 3.51 eV for the vacancy, against Co's fitted energy. The cell's net moment changed by 3.00 μB. A lone vacancy's energy in this crystal may be very different, so nothing here counts as a value. A learned potential (PET-OMat) gave DFT its first guess. Two further starting structures for DFT had a new bond between two of the vacancy's anions. Those gave no clearly lower form.", "The remaining notes are on the crystal's structure and ground state.", "The crystal's relaxation began in space group I4/m with 10 atoms in the primitive cell, and didn't keep that symmetry."]}, "run_times": {"this_property": ["The learned potential PET-OMat, relaxations of a supercell with a vacancy (79 atoms, 1 defect position): 74 s on 16 vCPUs (Intel Xeon).", "r²SCAN+U relaxation in a fixed cell, 12 runs (8 k-points, spin-polarised): from 58 s (80 atoms, 6 steps) to 13 min (79 atoms, 22 steps) on 16 vCPUs, summing to 67 min.", "r²SCAN+U single point, 5 runs (spin-polarised): from 19 s (20 atoms, 32 k-points) to 4.3 min (79 atoms, 3×3×3 k-mesh) on 16 vCPUs (Intel Xeon), summing to 9.5 min.", "r²SCAN+U relaxation in a fixed cell, with its SCF unconverged (79 atoms, 8 k-points, spin-polarised, 11 steps): 94 min on 16 vCPUs (Intel Xeon).", "r²SCAN+U relaxation in a fixed cell (79 atoms, 8 k-points, spin-polarised, 14 steps): 1.7 h on 32 vCPUs (Intel Xeon).", "Together these used 102 vCPU-hours.", "Its runs, timed or not, include those on the perfect crystal, but not any shared ones behind its element's energy."]}}